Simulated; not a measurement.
{"formula": "TaNb14V", "space_group": "P4/mmm", "property": "orbital make-up of the electronic states", "method": {"name": "r²SCAN, with Löwdin's projections of the states", "program": "our DFT code", "known_error": "In our tests on 61 crystals, our DFT code and VASP agreed within 0.05 eV on a centre and 1 point on a share nine times in ten, but another choice of orbitals often changes a share by 10 to 60% of itself, and typically moves a centre by 0.1 eV, or by 0.3 for an early metal's d and 0.7 for a metal's p."}, "notes": ["Our DFT code projects the states on free atoms' orbitals, made orthogonal by Löwdin's method, and our own script averages over energy, so counts and shares are approximate.", "A shell's centre is the mean energy of the middle 80% of its filled states, over all its element's atoms, and its marks are the means around their 10% and 90% points. Its count includes its share of the bonds, so a formally empty shell has one too.", "Energies are from the Fermi level, and states are counted down to −17 eV. A shell may have gaps between its marks, so its centre is a mean and needn't be a level. Weight in a distant band can pull a mark far out, and the centre too.", "Densities of states are of both spins, and are converged to about 5%, except beside narrow peaks and in dips. Those at the Fermi level are averaged over about 0.1 eV, so beside a steep edge they take in its tail.", "The rest of the states lies in shells that aren't named, such as most elements' outer s, or in no orbital, as between the atoms. Most metals' empty p shells aren't projected on, so their neighbours' counts and shares take in part of that weight.", "These states are calculated without spin–orbit coupling, which would split Ta 5d.", "The remaining notes are on the crystal's structure and ground state.", "r²SCAN can give a metal moments that are too large, or that the real one lacks, and can choose the wrong order."], "values": {"filled_shells": {"Ta 5d": {"electrons_per_atom": 3.9, "centre_eV": -1.68, "lower_mark_eV": -3.3, "upper_mark_eV": -0.3}, "Nb 4d": {"electrons_per_atom": 4.3, "centre_eV": -1.68, "lower_mark_eV": -3.3, "upper_mark_eV": -0.3}, "V 3d": {"electrons_per_atom": 3.7, "centre_eV": -1.41, "lower_mark_eV": -2.8, "upper_mark_eV": -0.4}}, "states_at_the_fermi_level_per_eV_per_atom": 1.18, "mean_states_per_eV_per_atom_in_ranges_from_the_fermi_level": {"−1.5 to 0 eV": 1.49, "−0.3 to 0 eV": 1.47, "0 to 0.3 eV": 1.09, "0 to 1.5 eV": 0.67}, "shares_at_the_fermi_level_percent": {"Nb 4d": 75, "Ta 5d": 6, "V 3d": 4, "the rest": 15}, "states_at_the_fermi_level_per_eV_per_atom_of_its_element": {"Ta 5d": 1.09, "Nb 4d": 1.02, "V 3d": 0.76}}, "structure": {"cell": {"a": 6.588, "c": 6.58}, "sites": [["Ta", "1a", 0, 0, 0], ["Nb", "1b", 0, 0, 0.5], ["Nb", "1d", 0.5, 0.5, 0.5], ["Nb", "2e", 0, 0.5, 0.5], ["Nb", "2f", 0, 0.5, 0], ["Nb", "8r", 0.2513, 0.2513, 0.2492], ["V", "1c", 0.5, 0.5, 0]], "relaxed_in": "r²SCAN", "starting_structure": "a calculated one from the Alexandria database"}, "ground_state": {"method": "r²SCAN", "program": "our DFT code", "energy_above_hull_meV_per_atom": 19, "magnetic_order": "antiferromagnetic"}, "notes_on_the_results": {"notes": ["Within 1.5 eV of the Fermi level the density of states, per eV and atom and averaged over about 0.1 eV, is highest (1.85) at −1.40 eV. It stays above half of that from −1.78 to +0.33 eV, which reaches beyond those 1.5 eV. Within 1.5 eV of the Fermi level it is lowest (0.44) at +1.00 eV."]}, "run_times": {"this_property": ["Our DFT code, r²SCAN single point with density of states (32 atoms, 6×6×6 k-mesh, 10×10×10 k-mesh for the density of states, spin-polarised): 6.0 min on 16 vCPUs (Intel Xeon)."]}}